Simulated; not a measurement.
{"formula": "AgSCN", "space_group": "Pnnm", "property": "relaxed structure and formation energy", "method": {"name": "r²SCAN", "program": "dft", "known_error": "On compounds other than oxides and halides in our tests, it missed measured formation enthalpies by 0.06 eV per atom and volumes by 1.6% on average. Its competing phases and elements may have used any of our builds. Put on one zero, their energies agreed within 0.13 meV per atom in nine of ten, but about one magnetic run in fifty ended in another state."}, "notes": ["The hull is built from a list of measured and predicted phases of these elements, in the same method. Most of those were relaxed by a learned potential and then loosely by DFT, which in a few left the potential's cell as it was.", "In our tests the cohesive energies of 22 transition metals missed by 0.4 eV per atom on average, and a compound carries its elements' errors in proportion.", "r²SCAN puts Cu's and Ag's filled d levels too high, so such a compound's gap is typically 0.6 to 1.1 eV too narrow, and can close."], "values": {"formation_energy_eV_per_atom": 0.221, "energy_above_hull_meV_per_atom": 276, "cohesive_energy_eV_per_atom": 4.34, "band_gap_eV": 2.74, "gap_is_direct": true, "least_direct_gap_eV": 2.74, "density_g_per_cm3": 3.41, "volume_Å3_per_atom": 20.23, "magnetic_order": "none", "dimensions_of_bonding": 3, "is_polar": false, "nearest_neighbours_Å": {"C–N": 1.17, "C–S": 1.65, "Ag–N": 2.19}, "neighbours": {"Ag": "1 N at 2.19 Å and 3 S (2 at 2.59 and 1 at 2.73 Å) [AgNS₃, with angles of 99, 101, 106 and 123°]", "C": "1 N at 1.17 Å and 1 S at 1.65 Å (N–C–S 178°)", "N": "1 C at 1.17 Å and 1 Ag at 2.19 Å (C–N–Ag 160°)", "S": "1 C at 1.65 Å and 3 Ag (2 at 2.59 and 1 at 2.73 Å)"}, "lowest_mixture_of_other_formulas": [{"formula": "N2", "space_group": "Pa-3", "share_of_atoms": 0.25, "formation_energy_eV_per_atom": -0.016, "structure_is_from": "the Materials Project"}, {"formula": "AgS2", "space_group": "Pa-3", "share_of_atoms": 0.25, "formation_energy_eV_per_atom": -0.08, "structure_is_by_analogy": true}, {"formula": "Ag2S", "space_group": "Cmcm", "share_of_atoms": 0.25, "formation_energy_eV_per_atom": -0.125, "structure_is_from": "the Materials Project"}, {"formula": "C", "share_of_atoms": 0.25}], "energy_above_that_mixture_meV_per_atom": 276}, "measured": ["Measured on AgCSN (C2/c): band gap 3.4 eV (powder, nanostructure, diffuse reflectance).", "Measured on AgSCN (C2/c): density 4 g/cm³.", "Measured on AgSCN (C2/c): density 3.746 g/cm³.", "Measured on AgNCS (C2/c): formation enthalpy 21 kcal/mol.", "Measured on AgSCN (thiocyanate, C2/c): formation enthalpy 21 kcal/mol, or 0.228 eV/atom (298 K).", "Measured: volume 20.16 Å³/atom (diffraction)."], "structure": {"cell": {"a": 6.939, "b": 11.259, "c": 4.143}, "sites": [["Ag", "4g", 0.1681, 0.1443, 0], ["C", "4g", 0.3461, 0.8719, 0], ["N", "4g", 0.2492, 0.9567, 0], ["S", "4g", 0.4777, 0.7498, 0]], "relaxed_in": "r²SCAN", "before_relaxation": {"source": "a calculated one from the Materials Project", "space_group": "Pnnm", "cell": {"a": 7.172, "b": 11.407, "c": 4.221}, "sites": [["Ag", "4g", 0.1802, 0.1531, 0], ["C", "4g", 0.3398, 0.8782, 0], ["N", "4g", 0.2534, 0.9659, 0], ["S", "4g", 0.4586, 0.7537, 0]]}}, "notes_on_the_results": {"notes": ["DFT reaches this structure both by itself and after a learned potential has taken the relaxation's first steps. No distortion of lower symmetry was looked for, except any that an order of spins or orbitals brings, so the crystal may be unstable against one.", "Through its 1 N and 3 S, Ag shares corners with 6 Ag (Ag–S–Ag 106 to 123°). That count leaves out C.", "The formation energy is relative to fcc Ag, graphite, N₂ molecules and orthorhombic S₈.", "Another structure of this formula, a measured one (COD 8100412) in space group C2/c, lies 7 meV per atom below the crystal. That structure has a formation energy of 0.214 eV per atom and 18.0 Å³ per atom, and is listed with 16 atoms in its primitive cell. On its own mesh of k-points, that structure's gap is 2.7 eV in r²SCAN.", "No moments survive from a start with parallel spins.", "The band gap is direct, at Γ."]}, "run_times": {"relaxation_and_ground_state": ["r²SCAN single point, 3 runs (16 atoms): from 13 s (120 k-points) to 48 s (24 k-points, spin-polarised) on 4 vCPUs, summing to 1.7 min.", "r²SCAN relaxation, 2 runs (16 atoms, 7 steps): 19 s (24 k-points) and 23 s (30 k-points) on 4 vCPUs (Intel Xeon Platinum 8488C).", "r²SCAN single point with band energies, 2 runs (16 atoms, 30 k-points): 15 s (bands at 4 k-points) and 20 s (bands at 67 k-points) on 4 vCPUs (Intel Xeon).", "Together these used 12 vCPU-minutes."]}}